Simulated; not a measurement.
{"formula": "CsAgZnSe2", "space_group": "Cmme", "property": "refractive index and optical absorption", "method": {"name": "r²SCAN+rVV10 by independent particles, moved to HSE06's gap, without excitons, local fields, phonons or spin–orbit coupling", "program": "dft", "known_error": "In our tests on 54 crystals with direct gaps over 1.2 eV, it missed the refractive index measured below the gap by 3% on average, while Abbe numbers were about a quarter too high, and absorption near the edge was often only half the measured."}, "notes": ["The onsets share the error of HSE06's gap. In our tests on 80 compounds of Cu or Ag, HSE06 missed the measured gap by 0.35 eV on average, and was usually too narrow.", "The remaining notes are on the crystal's structure and ground state.", "r²SCAN+rVV10 puts Cu's and Ag's filled d levels too high, so such a compound's gap is typically 0.6 to 1.1 eV too narrow, and can close."], "values": {"refractive_index_at_long_wavelengths": 2.31, "electronic_permittivity": 5.33, "refractive_index_at_589_nm": 2.45, "refractive_index_at_589_nm_by_polarisation": {"along a": 2.49, "along b": 2.36, "along c": 2.48}, "birefringence_at_long_wavelengths": 0.101, "birefringence_at_589_nm": 0.138, "abbe_number": 12, "onset_of_direct_absorption_at_1_per_μm_eV": 3.3, "onset_above_band_gap_eV": 0.46, "onset_of_direct_absorption_at_10_per_μm_eV": 3.55, "direct_absorption_at_589_nm_per_μm": 0, "efficiency_of_an_ideal_solar_cell_0.5_μm_thick_by_direct_absorption_percent": 2.3}, "structure": {"cell": {"a": 6.111, "b": 14.027, "c": 6.602}, "sites": [["Cs", "4g", 0, 0.25, 0.2321], ["Ag", "4c", 0, 0, 0], ["Zn", "4b", 0.25, 0, 0.5], ["Se", "8m", 0, 0.1047, 0.698]], "relaxed_in": "r²SCAN+rVV10", "starting_structure": "a calculated one, made by putting other elements into a structure from the Materials Project or the Crystallography Open Database and relaxing it with the learned potential PET-OMat"}, "ground_state": {"method": "r²SCAN+rVV10", "program": "dft", "energy_above_hull_meV_per_atom": 11, "magnetic_order": "none"}, "notes_on_the_results": {"notes": ["Every transition is moved up by 0.53 eV, which makes the least direct gap 2.88 eV, as in HSE06. The band gap in HSE06 is 2.84 eV, and without phonons nothing is absorbed between the two.", "The transition across r²SCAN+rVV10's least direct gap, at Γ, is forbidden or nearly so: its Kane energy 2|p|²/m is under 0.01 eV. The first transition at that point whose mean Kane energy is 1 eV or more lies 0.49 eV higher.", "Direct absorption that is under 1 per μm, but can still matter in a thick piece, begins at the least direct gap of 2.88 eV.", "Some polarisation reaches 1 per μm at 3.23 eV, and at 3.35 eV all of them do, a spread of 0.12 eV. By axis, it is first reached at 3.32 eV along a, 3.35 eV along b and 3.23 eV along c.", "Up to 10 eV, the mean ε₂, smoothed by 0.1 eV, has a peak of 8.4 at 5.1 eV.", "Sunlight (AM1.5G) offers 2.8 mA/cm² above the band gap of 2.84 eV, of which a film 500 nm thick on a mirror, with no reflection at its front, absorbs 1.0. With only the radiative loss of a perfect absorber with that gap, a film's efficiency would be 2.3%."]}, "run_times": {"this_property": ["HSE06 single point with band energies (10 atoms, 36 k-points, bands at 2 k-points): 20 s on 16 vCPUs (Intel Xeon).", "r²SCAN+rVV10 single point with independent-particle optics (10 atoms, 72 k-points, 123 bands, k·p interpolation between the k-points): 81 s on 4 vCPUs (Intel Xeon).", "r²SCAN+rVV10 single point with independent-particle optics (10 atoms, 72 k-points, 1 k-point for the optics, 19 empty bands): 45 s on 4 vCPUs (Intel Xeon).", "Together these used 14 vCPU-minutes."]}}